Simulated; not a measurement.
{"formula": "Bi2NiO6", "space_group": "P4_2/mnm", "property": "vacancy", "of": {"defect": "Ni vacancy", "charge": 0}, "method": {"name": "r²SCAN+U (U = 2.4 eV on Ni) supercell, relaxed in a fixed cell", "program": "dft", "known_error": ""}, "notes": ["Only the neutral defect was calculated, though in a crystal with a gap a charged one may cost less.", "The values leave out spin–orbit coupling.", "The remaining notes are on the crystal's structure and ground state.", "In our tests on oxides of divalent Mn or Ni, the gap in r²SCAN with a U was mostly too narrow, by up to 1.8 eV.", "r²SCAN+U can choose the wrong magnetic order, or give one to a crystal that really has none."], "caution": "The crystal's structure or ground state is in some doubt; see the notes after the results.", "values": {"formation_energy_with_its_atom_put_in_its_element_eV": null, "element_as": null, "change_of_net_moment_muB": null}, "structure": {"cell": {"a": 4.83, "c": 9.727}, "sites": [["Bi", "4e", 0, 0, 0.3329], ["Ni", "2a", 0, 0, 0], ["O", "4f", 0.3012, 0.3012, 0], ["O", "8j", 0.309, 0.309, 0.3366]], "relaxed_in": "r²SCAN+U (U = 2.4 eV on Ni)", "starting_structure": "a calculated one from the Materials Project"}, "ground_state": {"method": "r²SCAN+U", "program": "dft", "energy_above_hull_meV_per_atom": 13, "magnetic_order": "antiferromagnetic"}, "notes_on_the_results": {"notes": ["Its energy isn't settled. The electrons or holes that it frees crowd the bands of so small a supercell, which can make its energy far too high. In a supercell of 108 atoms that repeats every 10.8 Å, the calculation gave 6.21 eV for the vacancy, against Ni's fitted energy. That is after 0.52 eV was taken off, by an estimate, for electrons or holes that crowd the bands. A lone vacancy's energy in this crystal may be very different, so nothing here counts as a value. A learned potential (PET-OMat) gave DFT its first guess. Two further starting structures for DFT had a new bond between two of the vacancy's anions. One of those gave the lowest form.", "The remaining notes are on the crystal's structure and ground state.", "The ground state's band edges weren't searched for again with spin–orbit coupling, so its gap with that may be too wide."]}, "run_times": {"this_property": ["The learned potential PET-OMat, relaxations of a supercell with a vacancy (107 atoms, 1 defect position): 81 s on 16 vCPUs (Intel Xeon).", "r²SCAN+U relaxation in a fixed cell, 3 runs (107 atoms, 12 k-points, spin-polarised): from 20 s (11 steps) to 26 s (8 steps) on one H100 GPU, summing to 70 s.", "r²SCAN+U relaxation in a fixed cell, 3 runs (107 atoms, 12 k-points, spin-polarised): from 6.2 min (7 steps) to 7.2 min (6 steps) on 16 vCPUs (AMD EPYC), summing to 20 min.", "r²SCAN+U single point, 2 runs (36 atoms, spin-polarised): 74 s (36 k-points) and 5.5 min (108 k-points) on 4 vCPUs (Intel Xeon).", "r²SCAN+U single point, 2 runs (107 atoms, 36 k-points, spin-polarised): 8.3 to 9.5 min each on 16 vCPUs (AMD EPYC).", "r²SCAN+U relaxation in a fixed cell, 7 runs (12 k-points, spin-polarised): from 4.2 min (108 atoms, 5 steps) to 13 min (107 atoms, 19 steps) on 16 vCPUs (AMD EPYC), summing to 61 min.", "r²SCAN+U single point (107 atoms, 36 k-points, spin-polarised): 6.0 min on 16 vCPUs (AMD EPYC).", "Together these used 29 vCPU-hours and 70 s of an H100.", "Its runs, timed or not, include those on the perfect crystal, but not any shared ones behind its element's energy."]}}